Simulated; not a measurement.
{"material": "amorphous Si₅₇Al₄₃ oxynitride with 37% N", "family": "silicate glasses and oxynitrides", "design": {"base": "Al", "second": "Si", "second_percent": 57, "third": null, "third_percent": 0, "fourth": null, "fourth_percent": 0, "nitrogen": 37}, "nominal_atomic_percent": {"Al": 17.16, "N": 22.24, "O": 37.86, "Si": 22.74}, "method": "One cell of this glass, which learned potentials quenched from the melt and DFT then relaxed. One cell's values scatter about the glass's. Springs kept the hot anions from pairing. So fast a quench leaves more disorder than a real glass has, and the composition may really crystallise or unmix. VASP then calculated the cells in r²SCAN+rVV10 at one k-point, without spin. A cell counts as relaxed if no force is over 0.15 eV/Å. A learned potential proposes how the ions follow a strain or a field, and directions in which it slides are pinned. That can leave one cell's modulus a fifth too high. The moduli are Voigt's averages, an upper bound. Neighbours are counted within 1.32 times the cation's usual distance to its three nearest anions, and their means are over the cations. The mean bond length averages each kind of bond's median. The formation energy is from the elements' crystals and molecules, whose runs had their own cutoff and k-meshes, with no correction. The electrons' responses are plain r²SCAN's. The spectrum is of independent electrons on a finer mesh, with the empty bands raised by HSE06's shift. Tauc's line is fitted where α is 30,000 to 200,000 per cm, and no gap is given where it ends well below the cells' lowest transitions. The index is at 633 nm, from ε∞ in a finite field, with that spectrum's dispersion.", "check_against_measurements": {"summary": "Against measurements on dense films and bulk glasses of oxides and oxynitrides, this method's mean error, and its root-mean-square error in a change, were: density 1% low and 5% (45 cases); Young's modulus 18% low and 21% (29 cases); index 1% high and 3% (34 cases); dielectric constant κ 3% low and 37% (76 cases); Tauc gap 13% low and 23% (31 cases, and 1 with no value). Over amorphous materials of all sorts, they were 1% high and 2% for 50 bond lengths, and 1% high and 13% for 53 coordination numbers. No formation energy or thermal conductivity was compared.", "properties": {"density": {"bar": "met", "least_change_taken_as_resolved": "12%"}, "Young's modulus": {"bar": "missed, with an error in a change of 21% (23% among films), against a bar of 11% and 64% for predicting no change", "least_change_taken_as_resolved": "26%"}, "refractive index": {"bar": "missed, with an error in a change of 4.1% among films, against a bar of 3.5% and 19% for predicting no change", "least_change_taken_as_resolved": "7%"}, "dielectric constant κ": {"bar": "missed, with an error in a change of 37% (45% among films), against a bar of 15% and 90% for predicting no change", "least_change_taken_as_resolved": "57%"}, "Tauc gap": {"bar": "missed, with an error in a change of 23%, against a bar of 9% and 39% for predicting no change", "least_change_taken_as_resolved": "26%"}, "mean bond length": {"bar": "missed, with an error in a change of 2.7% among films, against a bar of 2% and 22% for predicting no change", "least_change_taken_as_resolved": "4%"}, "mean coordination number": {"bar": "missed, with an error in a change of 13% (15% among films), against a bar of 10% and 69% for predicting no change", "least_change_taken_as_resolved": "17%"}}}, "atoms_in_the_cell": {"Al": 18, "N": 22, "O": 38, "Si": 22}, "density_g_per_cm3": 2.935, "youngs_modulus_gpa": 170.439, "mean_coordination": 4.25, "mean_bond_length_angstrom": 1.759, "formation_energy_ev_per_atom": -2.33, "static_dielectric_constant": 7.3, "refractive_index": 1.766, "tauc_gap_ev": 5.159, "bulk_modulus_gpa": 119.628, "shear_modulus_gpa": 67.499, "electronic_dielectric_constant": 3.058, "hse06_gap_between_levels_at_gamma_ev": 4.404, "failures": [], "structure_from_the_learned_potential": {"cubic_cell_side_angstrom": 10.474, "positions_angstrom": {"Al": [[8.471, 1.578, 3.04], [2.836, 3.733, 7.432], [6.225, 7.539, 2.197], [9.785, 10.355, 9.64], [3.521, 6.565, 3.928], [1.036, 5.807, 2.66], [8.961, 10.072, 6.633], [3.62, 6.504, 0.669], [3.508, 1.178, 3.034], [4.766, 9.867, 1.044], [2.471, 8.687, 6.52], [6.169, 6.098, 4.98], [6.541, 5.062, 0.332], [5.282, 2.378, 7.425], [8.976, 5.286, 4.753], [0.71, 2.463, 2.605], [1.184, 5.171, 5.705], [4.071, 3.549, 4.606]], "N": [[2.89, 7.243, 2.256], [0.076, 1.308, 3.871], [5.446, 7.553, 3.861], [0.472, 8.847, 9.277], [9.765, 9.25, 5.043], [8.012, 7.553, 1.862], [8.808, 10.278, 2.609], [2.724, 2.476, 10.276], [2.685, 9.862, 0.502], [0.134, 6.697, 1.258], [2.313, 7.316, 10.107], [3.101, 4.88, 0.102], [9.074, 8.328, 7.278], [8.378, 2.124, 4.932], [0.259, 3.955, 10.204], [1.473, 4.045, 2.202], [3.777, 9.75, 2.961], [8.274, 4.911, 0.941], [5.515, 3.507, 0.487], [4.463, 3.902, 8.344], [7.129, 2.736, 7.382], [10.284, 6.323, 8.928]], "O": [[10.085, 6.273, 5.776], [2.816, 4.243, 5.752], [1.32, 7.545, 7.026], [4.727, 1.093, 1.347], [8.44, 9.691, 0.014], [2.012, 1.346, 2.043], [7.333, 10.327, 6.233], [5.661, 5.762, 6.603], [6.325, 9.323, 1.737], [1.323, 4.631, 7.595], [2.905, 1.845, 4.621], [7.913, 6.9, 5.006], [2.046, 10.249, 6.056], [6.654, 5.379, 9.109], [0.652, 1.922, 6.334], [5.446, 2.813, 5.598], [5.672, 8.626, 7.421], [3.382, 8.017, 5.166], [4.662, 5.193, 4.169], [9.632, 5.646, 3.172], [5.006, 8.838, 10.103], [0.524, 0.902, 10.368], [10.356, 3.96, 5.018], [4.981, 10.077, 5.329], [4.473, 6.684, 8.689], [1.801, 6.017, 4.265], [5.438, 6.374, 1.078], [9.538, 2.618, 1.853], [7.363, 4.524, 4.976], [5.276, 0.681, 7.756], [9.472, 3.689, 7.87], [3.211, 9.015, 8.243], [9.163, 0.822, 8.111], [6.955, 2.152, 2.435], [0.989, 9.298, 2.841], [3.078, 2.015, 7.196], [8.397, 2.554, 9.938], [4.46, 2.733, 3.023]], "Si": [[4.717, 8.281, 8.653], [0.657, 7.06, 10.231], [4.066, 3.588, 10.078], [7.137, 3.023, 5.698], [2.034, 1.037, 0.412], [2.191, 8.877, 9.621], [5.416, 5.438, 8.123], [8.491, 2.436, 8.312], [4.54, 8.914, 4.307], [2.171, 1.344, 6.02], [10.055, 2.321, 5.153], [5.556, 2.449, 1.783], [9.033, 6.241, 1.72], [9.185, 7.745, 5.658], [8.028, 9.254, 1.514], [1.806, 3.905, 0.543], [0.05, 4.655, 8.658], [2.431, 8.905, 2.209], [10.179, 10.057, 3.596], [9.204, 3.54, 0.518], [10.464, 7.729, 7.962], [5.866, 10.095, 6.72]]}}, "structure_relaxed_by_dft": {"cubic_cell_side_angstrom": 10.455, "positions_angstrom": {"Al": [[8.465, 1.58, 3.044], [2.833, 3.741, 7.414], [6.215, 7.529, 2.19], [9.764, 10.341, 9.62], [3.513, 6.557, 3.927], [1.042, 5.798, 2.658], [8.929, 10.044, 6.622], [3.614, 6.489, 0.681], [3.513, 1.178, 3.017], [4.759, 9.853, 1.031], [2.454, 8.662, 6.502], [6.154, 6.084, 4.96], [6.542, 5.063, 0.321], [5.243, 2.363, 7.409], [8.957, 5.26, 4.744], [0.722, 2.461, 2.623], [1.172, 5.162, 5.696], [4.06, 3.544, 4.586]], "N": [[2.881, 7.227, 2.259], [0.08, 1.295, 3.876], [5.444, 7.547, 3.857], [0.465, 8.829, 9.262], [9.753, 9.225, 5.047], [8.002, 7.545, 1.846], [8.79, 10.261, 2.614], [2.728, 2.467, 10.249], [2.685, 9.844, 0.501], [0.144, 6.68, 1.261], [2.315, 7.308, 10.1], [3.1, 4.874, 0.1], [9.026, 8.299, 7.268], [8.365, 2.119, 4.934], [0.259, 3.939, 10.191], [1.491, 4.036, 2.21], [3.77, 9.733, 2.954], [8.261, 4.893, 0.951], [5.518, 3.504, 0.474], [4.462, 3.906, 8.322], [7.098, 2.724, 7.375], [10.254, 6.307, 8.921]], "O": [[10.053, 6.246, 5.781], [2.804, 4.23, 5.73], [1.3, 7.529, 7.017], [4.727, 1.095, 1.337], [8.416, 9.692, 0.015], [2.01, 1.343, 2.038], [7.313, 10.326, 6.212], [5.645, 5.758, 6.579], [6.31, 9.314, 1.738], [1.317, 4.624, 7.583], [2.903, 1.842, 4.603], [7.894, 6.88, 4.978], [2.051, 10.23, 6.05], [6.664, 5.378, 9.078], [0.667, 1.93, 6.337], [5.424, 2.807, 5.586], [5.662, 8.602, 7.389], [3.383, 7.999, 5.163], [4.653, 5.186, 4.157], [9.614, 5.633, 3.17], [4.998, 8.836, 10.073], [0.525, 0.906, 10.336], [10.341, 3.948, 5.007], [4.962, 10.078, 5.319], [4.466, 6.667, 8.676], [1.79, 6.021, 4.264], [5.432, 6.362, 1.073], [9.537, 2.604, 1.861], [7.341, 4.509, 4.96], [5.257, 0.669, 7.767], [9.446, 3.678, 7.854], [3.2, 8.991, 8.216], [9.15, 0.816, 8.088], [6.956, 2.164, 2.435], [0.982, 9.275, 2.832], [3.103, 2.02, 7.178], [8.381, 2.535, 9.928], [4.458, 2.736, 3.009]], "Si": [[4.712, 8.262, 8.627], [0.66, 7.046, 10.214], [4.064, 3.585, 10.052], [7.116, 3.01, 5.694], [2.033, 1.035, 0.408], [2.187, 8.862, 9.598], [5.414, 5.43, 8.101], [8.462, 2.424, 8.298], [4.54, 8.903, 4.299], [2.181, 1.343, 6.01], [10.039, 2.311, 5.156], [5.557, 2.453, 1.773], [9.022, 6.231, 1.717], [9.161, 7.72, 5.647], [8.012, 9.244, 1.516], [1.809, 3.898, 0.546], [0.043, 4.642, 8.648], [2.425, 8.884, 2.205], [10.158, 10.032, 3.601], [9.191, 3.524, 0.527], [10.42, 7.711, 7.949], [5.85, 10.083, 6.709]]}}, "run_times": ["melt and quench on the learned potential PET-MAD-S 1.6 (with VASP's single points, to correct its pressure), 6 runs (100 to 103 atoms): 4,998 to 5,965 s each on 4 vCPUs (AMD EPYC, Intel Xeon).", "r²SCAN+rVV10 relaxation in VASP, 6 runs (100 to 103 atoms): 187 to 334 s each on 16 vCPUs (AMD EPYC, Intel Xeon).", "r²SCAN response to a field in VASP, 4 runs (100 to 103 atoms): 355 to 743 s each on 16 vCPUs (AMD EPYC, Intel Xeon).", "r²SCAN+rVV10 force constants in VASP, 4 runs (100 to 103 atoms): 350 to 766 s each on 16 vCPUs (AMD EPYC).", "r²SCAN+rVV10 elastic constants in VASP, 6 runs (100 to 103 atoms): 430 to 991 s each on 16 vCPUs (AMD EPYC, Intel Xeon).", "HSE06 levels in VASP, 4 runs (100 to 103 atoms): 115 to 145 s each on 16 vCPUs (AMD EPYC, Intel Xeon).", "r²SCAN optical spectrum in VASP, 4 runs (100 to 103 atoms): 291 to 448 s each on 16 vCPUs (AMD EPYC, Intel Xeon)."]}